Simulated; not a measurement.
{"series": "the passivants of one O vacancy (at O183, a vacancy of O) in a stack of SiO₂ on Si(001) (model 2), by the passivant", "what_changes": "the passivant", "about": "These values are gathered from the members' own records, and the series may have further members that aren't given here. A pair of members is compared in the methods that have both. The methods disagree on it if two put it in opposite orders, each by more than any stated margin, and it's otherwise too close to tell if one is within that margin. Signs are counted likewise. A percentage is null where the mean size is within the margin. Agreement between methods doesn't show that they're right.", "quantities": [{"quantity": "the binding energy against the free atoms or radicals, in eV, with the Fermi level at mid-gap in Si", "methods_and_checks": ["Plane-wave PAW DFT, with waves that fade out about a cutoff of 510 eV and end at 561, the one k-point (¼, ¼, ¼) and 0.01 eV of Gaussian smearing. The meta-GGA r²SCAN and the screened hybrid HSE06 each relaxed all the atoms, at a fixed lattice. The learned potential PET-MAD proposed the forms. Each defect is in its lowest held charge, and a group such as OH is whole unless a note says otherwise. A layer's band edges are calculated apart, in the same functional on a k-mesh, and lined up by the potential at its inner atoms. They are the bulk material's, and lack a thin layer's confinement, though a monolayer's are those of the lone sheet. A crystal's have r²SCAN's shift from spin–orbit coupling, which nothing else has, and a glass's lie in the tails of its bands. Against 10 measured activation energies of H₂'s reaction with dangling bonds and of the H's loss, with zero-point terms, HSE06 was 0.35 eV off on average (16% of their size). That missed our marks, but beat predicting no change between like cases. The others' mean misses were: HISS 0.36 eV (17%), r²SCAN 0.39 eV (18%). At the Si and Ge of a channel, its barriers counted from H₂ in the gas were on average 0.33 eV too low (21%), and its energies to free an H atom 0.48 eV too high (18%). Some of the measured barriers count from H₂ dissolved in the oxide, which could move that first error by 0.1 eV (6%) either way. Those are all in Si, SiGe, SiC or SiO₂, and no other material's, passivant's or step's energy was checked. r²SCAN's anharmonic X–H stretches were on average 2.6% from 12 measured ones, some of them on free surfaces. That failed our check, as it did no better between like cases than predicting no change. Against 10 measured levels of dangling bonds at Si and SiC under SiO₂, HSE06 was 0.58 eV off on average (28% of the gap). That failed our check, as it did no better between like cases than predicting no change. On Si its +1/0 levels were on average 0.31 eV too low (28%), and its 0/−1 levels 0.13 eV too high (12%). On SiC those of a C adatom over a second-layer C, which may not be the measured centre, were 2.01 eV too high (62%). Against 46 measured levels of main-group defects in bulk crystals, placed in the middle of such stacks' channels, HSE06 gave a value for 43, and was 0.13 eV off on average (7% of the gap). That missed our marks, but beat predicting no change between like cases. Against 24 measured levels of transition metals placed likewise, HSE06 was 0.18 eV off on average (13% of the gap). That passed our check. Against 9 measured levels in insulators, which are less surely assigned, HSE06 gave a value for 7, and was 0.54 eV off on average (8% of the insulator's calculated gap), mostly too low. That missed our marks, but beat predicting no change between like cases. Against 36 measured valence offsets at insulators, HSE06 was 0.73 eV off on average (36% of their size), mostly too low. That missed our marks, but beat predicting no change between like cases. HSE06's isotropic hyperfine couplings were a median of 22% from 9 measured ones. That missed our marks, but beat predicting no change between like cases. For SiO₂ on Si(001) (model 2), the HSE06 barrier for holes from Si into amorphous SiO₂, as a mean over its interfaces, is 0.73 eV (16%) under the median of 4 laboratories' measurements. For SiO₂ on Si(001) (model 2), the HSE06 barrier for electrons from the valence edge of Si into amorphous SiO₂, as a mean over its interfaces, is 0.51 eV (12%) under the median of 2 laboratories' measurements. "], "members": [{"member": "2 F", "HSE06": 10.23, "HISS": 10.6, "r²SCAN": 10.62}, {"member": "2 H", "HSE06": 5.65, "HISS": 5.91, "r²SCAN": 5.71}, {"member": "NH", "note": "In HSE06's charge −1 the group has come apart, as H259 has left it. In HSE06's charge −2 the group has come apart, as H259 has left it. With the passivant: In charge −1 and −2 the atoms ended in different forms in HSE06 and r²SCAN, so part of their difference is one of structure.", "HSE06": 6.31, "HISS": 6.48, "r²SCAN": 6.37}], "agreement": {"margin": 0.05, "all methods": {"on_each_member's_sign": {"agree": 3, "disagree": 0}, "on_each_pair's_order": {"agree": 3, "disagree": 0}}, "HISS against HSE06": {"on_each_member's_sign": {"agree": 3, "disagree": 0}, "on_each_pair's_order": {"agree": 3, "disagree": 0}, "mean_difference": 0.267, "mean_absolute_difference_as_percent_of_the_mean_size": 3.6, "mean_absolute_difference_in_changes_between_members_as_percent_of_their_mean_size": 4.4}, "r²SCAN against HSE06": {"on_each_member's_sign": {"agree": 3, "disagree": 0}, "on_each_pair's_order": {"agree": 3, "disagree": 0}, "mean_difference": 0.17, "mean_absolute_difference_as_percent_of_the_mean_size": 2.3, "mean_absolute_difference_in_changes_between_members_as_percent_of_their_mean_size": 7.2}}}, {"quantity": "the energy that passivation takes up, in eV, with atoms exchanged with their elements and the Fermi level at mid-gap in Si", "methods_and_checks": ["Plane-wave PAW DFT, with waves that fade out about a cutoff of 510 eV and end at 561, the one k-point (¼, ¼, ¼) and 0.01 eV of Gaussian smearing. The meta-GGA r²SCAN and the screened hybrid HSE06 each relaxed all the atoms, at a fixed lattice. The learned potential PET-MAD proposed the forms. Each defect is in its lowest held charge, and a group such as OH is whole unless a note says otherwise. A layer's band edges are calculated apart, in the same functional on a k-mesh, and lined up by the potential at its inner atoms. They are the bulk material's, and lack a thin layer's confinement, though a monolayer's are those of the lone sheet. A crystal's have r²SCAN's shift from spin–orbit coupling, which nothing else has, and a glass's lie in the tails of its bands. Against 10 measured activation energies of H₂'s reaction with dangling bonds and of the H's loss, with zero-point terms, HSE06 was 0.35 eV off on average (16% of their size). That missed our marks, but beat predicting no change between like cases. The others' mean misses were: HISS 0.36 eV (17%), r²SCAN 0.39 eV (18%). At the Si and Ge of a channel, its barriers counted from H₂ in the gas were on average 0.33 eV too low (21%), and its energies to free an H atom 0.48 eV too high (18%). Some of the measured barriers count from H₂ dissolved in the oxide, which could move that first error by 0.1 eV (6%) either way. Those are all in Si, SiGe, SiC or SiO₂, and no other material's, passivant's or step's energy was checked. r²SCAN's anharmonic X–H stretches were on average 2.6% from 12 measured ones, some of them on free surfaces. That failed our check, as it did no better between like cases than predicting no change. Against 10 measured levels of dangling bonds at Si and SiC under SiO₂, HSE06 was 0.58 eV off on average (28% of the gap). That failed our check, as it did no better between like cases than predicting no change. On Si its +1/0 levels were on average 0.31 eV too low (28%), and its 0/−1 levels 0.13 eV too high (12%). On SiC those of a C adatom over a second-layer C, which may not be the measured centre, were 2.01 eV too high (62%). Against 46 measured levels of main-group defects in bulk crystals, placed in the middle of such stacks' channels, HSE06 gave a value for 43, and was 0.13 eV off on average (7% of the gap). That missed our marks, but beat predicting no change between like cases. Against 24 measured levels of transition metals placed likewise, HSE06 was 0.18 eV off on average (13% of the gap). That passed our check. Against 9 measured levels in insulators, which are less surely assigned, HSE06 gave a value for 7, and was 0.54 eV off on average (8% of the insulator's calculated gap), mostly too low. That missed our marks, but beat predicting no change between like cases. Against 36 measured valence offsets at insulators, HSE06 was 0.73 eV off on average (36% of their size), mostly too low. That missed our marks, but beat predicting no change between like cases. HSE06's isotropic hyperfine couplings were a median of 22% from 9 measured ones. That missed our marks, but beat predicting no change between like cases. For SiO₂ on Si(001) (model 2), the HSE06 barrier for holes from Si into amorphous SiO₂, as a mean over its interfaces, is 0.73 eV (16%) under the median of 4 laboratories' measurements. For SiO₂ on Si(001) (model 2), the HSE06 barrier for electrons from the valence edge of Si into amorphous SiO₂, as a mean over its interfaces, is 0.51 eV (12%) under the median of 2 laboratories' measurements. "], "members": [{"member": "2 F", "HSE06": -8.67, "HISS": -9.31, "r²SCAN": -8.91}, {"member": "2 H", "HSE06": -1.12, "HISS": -1.39, "r²SCAN": -1.04}, {"member": "NH", "note": "In HSE06's charge −1 the group has come apart, as H259 has left it. In HSE06's charge −2 the group has come apart, as H259 has left it. With the passivant: In charge −1 and −2 the atoms ended in different forms in HSE06 and r²SCAN, so part of their difference is one of structure.", "HSE06": -2.84, "HISS": -3.18, "r²SCAN": -2.91}], "agreement": {"margin": 0.05, "all methods": {"on_each_member's_sign": {"agree": 3, "disagree": 0}, "on_each_pair's_order": {"agree": 3, "disagree": 0}}, "HISS against HSE06": {"on_each_member's_sign": {"agree": 3, "disagree": 0}, "on_each_pair's_order": {"agree": 3, "disagree": 0}, "mean_difference": -0.417, "mean_absolute_difference_as_percent_of_the_mean_size": 9.9, "mean_absolute_difference_in_changes_between_members_as_percent_of_their_mean_size": 4.9}, "r²SCAN against HSE06": {"on_each_member's_sign": {"agree": 3, "disagree": 0}, "on_each_pair's_order": {"agree": 3, "disagree": 0}, "mean_difference": -0.0767, "mean_absolute_difference_as_percent_of_the_mean_size": 3.1, "mean_absolute_difference_in_changes_between_members_as_percent_of_their_mean_size": 4.2}}}]}